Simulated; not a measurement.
{"material": "amorphous Si₇₃Al₂₇ oxynitride with 21% N", "nominal_atomic_percent": {"Al": 10.05, "N": 13.19, "O": 49.61, "Si": 27.16}, "how_its_cells_were_made": "The learned potential PET-MAD-S 1.6 cooled 6 melts of about 100 atoms (starting temperature 3700 to 4500 K) at 82 to 98 K/ps, with its pressure corrected to DFT's, to 45% of their starting temperature, and then to 300 K in a few ps. VASP, in r²SCAN+rVV10 without spin, then relaxed each glass's atoms and volume at 0 K. Springs kept the hot anions from pairing. So fast a quench leaves more disorder than a real glass has, and the composition may really crystallise or unmix.", "cell": "Number 2 of 6. One cell's values scatter about the glass's.", "atoms_in_the_cell": {"Al": 10, "N": 12, "O": 49, "Si": 26}, "structure": {"method": "A learned potential's quench, last relaxed in r²SCAN+rVV10 by our DFT code.", "cubic_cell_side_angstrom": 10.597, "positions_angstrom": {"Al": [[0.39, 6.15, 4.55], [6.65, 7.16, 7.59], [3.03, 7.03, 7.64], [4.19, 9.64, 2.96], [7.14, 5.74, 5.05], [5.56, 3.71, 5.97], [7.61, 5.72, 10.25], [8.36, 1.63, 3.49], [9.35, 0.69, 0.57], [6.41, 8.45, 1.11]], "N": [[9.36, 9.45, 6.74], [9.56, 9.59, 9.83], [9.21, 6.73, 10.39], [8.0, 1.79, 0.05], [1.36, 7.64, 4.03], [6.62, 4.33, 0.57], [8.15, 8.89, 1.53], [2.56, 9.24, 2.1], [9.13, 3.1, 4.26], [3.84, 8.14, 10.55], [10.57, 5.32, 2.96], [2.02, 6.51, 1.45]], "O": [[9.35, 0.5, 2.37], [10.04, 1.62, 6.17], [4.93, 7.52, 8.06], [1.69, 9.45, 9.97], [1.88, 3.68, 1.97], [3.06, 4.63, 4.07], [3.89, 7.28, 4.5], [0.24, 5.53, 8.22], [7.94, 5.42, 3.58], [0.1, 8.38, 1.54], [8.8, 4.47, 9.42], [7.37, 7.34, 5.89], [7.81, 0.4, 8.31], [3.16, 1.79, 8.87], [2.99, 1.3, 6.33], [4.13, 5.39, 0.17], [5.77, 2.51, 4.77], [7.06, 2.91, 8.25], [0.32, 1.07, 10.55], [5.48, 8.65, 2.52], [5.37, 5.33, 5.06], [2.37, 1.89, 3.92], [9.82, 6.79, 5.7], [4.28, 10.0, 8.54], [5.63, 1.41, 9.61], [3.24, 9.8, 4.58], [7.12, 4.52, 6.36], [7.64, 8.29, 8.32], [8.91, 3.59, 1.75], [5.01, 5.76, 2.58], [0.99, 10.5, 5.3], [9.25, 3.79, 7.12], [2.54, 8.32, 6.59], [4.85, 0.61, 3.12], [6.16, 9.19, 10.13], [4.31, 3.44, 7.09], [4.38, 3.03, 2.55], [1.69, 3.33, 7.57], [0.63, 0.21, 7.98], [6.38, 6.74, 0.55], [7.59, 0.12, 3.95], [2.4, 5.75, 6.63], [2.42, 6.51, 9.17], [0.48, 4.74, 0.17], [6.91, 2.27, 2.48], [3.7, 0.27, 0.34], [7.07, 5.68, 8.45], [0.46, 4.43, 5.64], [9.04, 8.66, 4.11]], "Si": [[2.88, 9.47, 0.48], [7.53, 3.04, 1.07], [1.48, 7.94, 2.33], [9.85, 3.18, 5.77], [7.9, 4.25, 7.9], [7.16, 1.6, 9.2], [2.62, 8.23, 5.0], [4.88, 8.69, 9.32], [8.95, 8.14, 5.64], [2.42, 0.64, 4.99], [5.44, 2.04, 3.27], [4.2, 0.74, 9.48], [0.51, 10.43, 9.54], [3.07, 2.5, 7.44], [1.06, 5.06, 1.66], [2.88, 3.25, 3.14], [9.14, 4.42, 3.14], [5.46, 5.44, 1.07], [9.42, 8.26, 0.53], [1.2, 4.81, 7.14], [10.13, 5.45, 9.68], [4.22, 5.78, 3.98], [8.46, 9.71, 3.0], [10.53, 0.12, 6.52], [8.56, 9.57, 8.34], [3.05, 6.61, 0.04]]}}, "density": {"method": "The volume that VASP's r²SCAN+rVV10 gave after the learned potential's quench.", "known_error": "It was 4% from the measured density (root mean square) in 45 oxide glasses and dense films.", "g_per_cm3": 2.72}, "thermal_conductivity": {"method": "Calculated by the harmonic theory of Allen and Feldman, in r²SCAN+rVV10 without spin, by our plane-wave PAW DFT code. That relaxed the cell's atoms again at its volume, to 0.003 eV/Å, and found its force constants by perturbation theory, at 500 eV and Γ. They were interpolated to 4×4×4 wavevectors, with the long-ranged forces of the Born charges. A mode's diffusivity sums its couplings to the others by the heat flux, and we gave that sum's delta function a Gaussian's standard deviation of 1.7 meV, which is four spacings of the lower half of the modes. The modes have Bose–Einstein statistics, and the structure is frozen at every temperature. Anharmonicity, the long free paths of sound waves, any electrons' heat and a film's interfaces are left out.", "known_error": "It usually reads low, and it failed its check on films. For about 55 bulk oxide glasses at room temperature, it gave a median 0.8 of the measured value, and 0.65 to 1.1 for eight in ten. About a quarter of those were measured as diffusivities, which we multiplied by our own heat capacities. For 19 oxide and nitride films the median was 0.8 too, but that range was 0.5 to 1.6, and it predicted the changes between one laboratory's films no better than assuming none. In–Zn and In–Ga–Zn oxides read 0.45 to 0.75, and no oxide of Hf or Zr could be checked. Other temperatures are nearly unchecked, and the cold values can be much lower still, as Si₃N₄'s was at 100 K.", "at_300_k_w_per_m_k": 1.14, "along_x_y_and_z_at_300_k_w_per_m_k": [1.06, 1.18, 1.18], "by_temperature_w_per_m_k": {"100 K": 0.474, "150 K": 0.719, "200 K": 0.901, "250 K": 1.04, "300 K": 1.14, "400 K": 1.28, "500 K": 1.36, "600 K": 1.42}}, "dielectric_response": {"method": "Perturbation theory in r²SCAN+rVV10 by our DFT code, on a shifted 2×2×2 mesh, with the ions' part from the harmonic modes at Γ. One soft mode can dominate that part in a cell.", "known_error": "These weren't themselves checked against measurements. In 356 oxide cells both constants were a median 2% above those of a method in VASP, whose static constant erred by about 25% against measured oxides. That one was 1.6 to 1.8 times too high for five of nine films with much La or Zr, and only 0.4 to 0.6 of the four highest measured constants, those of Nb₂O₅, SrTa₂O₆, LaLuO₃ and a bismuth borate.", "electronic_dielectric_constant": 2.72, "static_dielectric_constant": 5.99, "mean_born_charges_e": {"Al": 2.71, "N": -2.11, "O": -1.77, "Si": 3.26}}, "run_times": ["r²SCAN+rVV10 relaxation, perturbation theory with a field and Allen–Feldman sums in our DFT code (97 atoms): 328 s on 16 vCPUs (AMD EPYC)."]}